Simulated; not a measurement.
{"formula": "Mn2InC", "space_group": "P6_3/mmc", "property": "relaxed structure and formation energy", "method": {"name": "r²SCAN", "program": "dft", "known_error": "On magnetic metals in our tests, it missed measured formation enthalpies by 0.08 eV per atom and volumes by 2% on average. Its competing phases and elements may have used any of our builds. Put on one zero, their energies agreed within 0.13 meV per atom in nine of ten, but about one magnetic run in fifty ended in another state."}, "notes": ["A learned potential took the relaxation's first steps, and DFT finished it. No distortion of lower symmetry was looked for, except any that an order of spins or orbitals brings, so the crystal may be unstable against one.", "The hull is built from a list of measured and predicted phases of these elements, in the same method. Most of those were relaxed by a learned potential and then loosely by DFT, which in a few left the potential's cell as it was.", "In our tests the cohesive energies of 22 transition metals missed by 0.4 eV per atom on average, and a compound carries its elements' errors in proportion.", "The states at the Fermi level are averaged over about 0.1 eV.", "Our list of phases has no other structure of this formula, so none was compared.", "r²SCAN can give a metal moments that are too large, or that the real one lacks, and can choose the wrong order."], "structure": {"cell": {"a": 3.017, "c": 13.061}, "sites": [["Mn", "4f", "1/3", "2/3", 0.5756], ["In", "2c", "1/3", "2/3", 0.25], ["C", "2a", 0, 0, 0]], "relaxed_in": "r²SCAN", "before_relaxation": {"source": "a calculated one from the Open Quantum Materials Database", "space_group": "P6_3/mmc", "cell": {"a": 3.023, "c": 13.018}, "sites": [["Mn", "4f", "1/3", "2/3", 0.575], ["In", "2c", "1/3", "2/3", 0.25], ["C", "2a", 0, 0, 0]]}}, "values": {"formation_energy_eV_per_atom": -0.058, "energy_above_hull_meV_per_atom": 35, "cohesive_energy_eV_per_atom": 4.18, "band_gap_eV": 0.0, "states_at_fermi_level_per_eV_per_atom": 0.27, "unenhanced_sommerfeld_coefficient_mJ_per_K2_per_mol_of_atoms": 0.63, "density_g_per_cm3": 7.63, "volume_Å3_per_atom": 12.87, "magnetic_order": "antiferromagnetic", "kind_of_order_is_decided_in_this_method": true, "net_moment_μB_per_formula_unit": 0.0, "dimensions_of_bonding": 3, "is_polar": false, "nearest_neighbours_Å": {"Mn–C": 2.0, "Mn–In": 2.87}, "neighbours": {"Mn": "3 C at 2.00 Å, 9 Mn (3 at 2.63 and 6 at 3.02 Å) and 3 In at 2.87 Å", "In": "6 Mn at 2.87 Å and 6 In at 3.02 Å [anticuboctahedron]", "C": "6 Mn at 2.00 Å [CMn₆ octahedron, angles 82 to 98°]"}, "lowest_mixture_of_other_formulas": [{"formula": "Mn3InC", "space_group": "Pm-3m", "share_of_atoms": 0.795, "formation_energy_eV_per_atom": -0.112, "structure_is_from": "the Materials Project"}, {"formula": "MnIn4", "space_group": "Im-3m", "share_of_atoms": 0.114, "formation_energy_eV_per_atom": -0.039, "structure_is_by_analogy": true}, {"formula": "C", "share_of_atoms": 0.091}], "energy_above_that_mixture_meV_per_atom": 35}, "notes_on_the_results": {"notes": ["Through its 3 C, Mn shares edges with 3 Mn, and corners with 9 Mn (Mn–C–Mn 98 to 180°). That count leaves out In.", "The formation energy is relative to antiferromagnetic δ-Mn (lower in r²SCAN than its usual form), tetragonal In and graphite.", "The relaxed crystal is itself among the listed phases, one built by analogy.", "Its electrons could fill whole bands, but these overlap the next by at least 1.25 eV."]}, "run_times": {"relaxation_and_ground_state": ["The learned potential PET-OMat, first guess at the structure, which DFT may not use (8 atoms): 14 s on 4 vCPUs (AMD EPYC).", "r²SCAN single point, 14 runs (8 atoms): from 7 s (507 k-points, light settings) to 58 s (507 k-points, spin-polarised, light settings) on 4 vCPUs, summing to 3.5 min.", "r²SCAN single point, 6 runs (spin-polarised): from 8 s to 11 s (both of those: 16 atoms, 294 k-points, light settings) on 16 vCPUs (AMD EPYC), summing to 58 s.", "r²SCAN relaxation, 6 runs (spin-polarised): from 12 s (8 atoms, 1,024 k-points, 4 steps) to 25 s (16 atoms, 180 k-points, 6 steps) on 16 vCPUs (AMD EPYC), summing to 1.7 min.", "r²SCAN single point with band energies (8 atoms, 1,024 k-points, bands at 259 k-points, spin-polarised): 11 s on 16 vCPUs (AMD EPYC).", "Together these used 60 vCPU-minutes."]}}